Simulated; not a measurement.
{"material": "amorphous Zr₀.₉Al₀.₁O₁.₉₅ on 4H-SiC", "family": "amorphous insulators on GaN and silicon carbide", "design": {"channel": "4H-SiC", "host": "Zr", "guest": "Al", "share": 0.1, "nitrogen": 0}, "what": "one periodic stack of amorphous Zr₀.₉Al₀.₁O₁.₉₅ and 4H-SiC(0001), with two interfaces", "formula": "Al4Zr31C120H24O80Si120", "method": "Quenched from the melt with the learned potential PET-MAD, and partly relaxed in r²SCAN with the channel's inner planes held. The barriers use this stack's line-up, HSE06 edges for the channel, and dielectric-dependent PBE0 edges for the vibrating glass. The channel is two mirrored halves, whose backs are capped with hydrogen and face each other across a gap.", "check_against_measurements": {"summary": "Barriers for holes were compared with 18 photoemission values from three groups, mostly of simple oxides on GaN. A change of insulator within one group's values was 0.63 eV off, against 1.03 eV for predicting no change, but among the metal oxides alone it was hardly better than predicting no change. Barriers for electrons failed the same check (1.6 eV off, no better than no change), and oxynitrides, the interface's own dipole and the other properties are unchecked.", "properties": {"barrier for holes": {"bar": "missed, with an error in a change of 0.63 eV, where 0.5 was allowed and predicting no change gives 1.03", "least_change_taken_as_resolved": "0.65 eV"}}, "failed": {"barrier for electrons": "an error in a change of 1.63 eV, against a bar of 0.50 and 1.60 for predicting no change"}}, "known_limit": "Against 12 measured cases on GaN and SiC, ten of this method's conduction edges were within about 0.8 eV, as often high as low. MgO's was about 3 eV too low, and that of an oxide of Al and Ti 1.5 eV too high. So a change in the barrier for electrons between insulators was no better than predicting none.", "caveats": ["By our own rule, a cell is partly crystallised if its cations' strongest Bragg peak is over half a perfect crystal's. Glassy ones have 0.15 to 0.4 of it, and some lie between.", "The hybrid's gaps of these glasses can miss those of real films by about 2 eV either way. Silica's is 9.9 eV against a measured 8.9 (Afanas'ev and Stesmans, 2000), and MgO's barriers on GaN are 2.3 eV for holes and 0.1 for electrons, against a measured 1.2 and 2.8 (Supardan and colleagues, 2019)."], "quench_ps": 13.8, "partly_crystallised": false, "strongest_bragg_peak_of_the_cations": 0.254, "barriers_ev": {"electrons": 0.411, "holes": 2.097}, "r2scan_gap_at_one_k_point_ev": 2.838, "largest_force_left_ev_angstrom": 0.101, "structure_from_learned_potential": {"lattice_angstrom": [[9.228, 5.328, 0.0], [-9.228, 5.328, 0.0], [0.0, 0.0, 45.102]], "sites_fractional": [["Si", 0.9963, 0.5047, 0.6092], ["Si", 0.1656, 0.8372, 0.6078], ["Si", 0.9971, 0.0019, 0.6076], ["Si", 0.1678, 0.3378, 0.6083], ["Si", 0.3328, 0.6712, 0.6094], ["Si", 0.3345, 0.1695, 0.6086], ["Si", 0.4983, 0.5029, 0.6082], ["Si", 0.6623, 0.8364, 0.6066], ["Si", 0.4997, 0.0022, 0.6088], ["Si", 0.665, 0.336, 0.608], ["Si", 0.8308, 0.6694, 0.6062], ["Si", 0.8347, 0.1716, 0.608], ["C", 0.1652, 0.669, 0.595], ["C", 0.3345, 0.0036, 0.5943], ["C", 0.1666, 0.1689, 0.5946], ["C", 0.3326, 0.5041, 0.5944], ["C", 0.4968, 0.8364, 0.5937], ["C", 0.4989, 0.3357, 0.5942], ["C", 0.6638, 0.6692, 0.5935], ["C", 0.8319, 0.0029, 0.5937], ["C", 0.6658, 0.1691, 0.5946], ["C", 0.8305, 0.5016, 0.5936], ["C", 0.9987, 0.8364, 0.5935], ["C", 0.0013, 0.3389, 0.5945], ["Si", 0.1664, 0.6667, 0.5525], ["Si", 0.3338, 0.0007, 0.5522], ["Si", 0.1668, 0.167, 0.5522], ["Si", 0.333, 0.5008, 0.5523], ["Si", 0.499, 0.8339, 0.5519], ["Si", 0.4997, 0.3336, 0.5521], ["Si", 0.6658, 0.6668, 0.5517], ["Si", 0.8332, 0.0006, 0.5518], ["Si", 0.6663, 0.1669, 0.5523], ["Si", 0.8328, 0.4999, 0.5519], ["Si", 0.9999, 0.834, 0.5517], ["Si", 0.0005, 0.3347, 0.5523], ["C", 0.1667, 0.5, 0.5379], ["C", 0.3333, 0.8333, 0.5379], ["C", 0.1667, 1.0, 0.5379], ["C", 0.3333, 0.3333, 0.5379], ["C", 0.5, 0.6667, 0.5379], ["C", 0.5, 0.1667, 0.5379], ["C", 0.6667, 0.5, 0.5379], ["C", 0.8333, 0.8333, 0.5379], ["C", 0.6667, 1.0, 0.5379], ["C", 0.8333, 0.3333, 0.5379], ["C", 0.0, 0.6667, 0.5379], ["C", 0.0, 0.1667, 0.5379], ["Si", 0.1667, 0.5, 0.496], ["Si", 0.3333, 0.8333, 0.496], ["Si", 0.1667, 1.0, 0.496], ["Si", 0.3333, 0.3333, 0.496], ["Si", 0.5, 0.6667, 0.496], ["Si", 0.5, 0.1667, 0.496], ["Si", 0.6667, 0.5, 0.496], ["Si", 0.8333, 0.8333, 0.496], ["Si", 0.6667, 1.0, 0.496], ["Si", 0.8333, 0.3333, 0.496], ["Si", 0.0, 0.6667, 0.496], ["Si", 0.0, 0.1667, 0.496], ["C", 0.1667, 0.6667, 0.482], ["C", 0.3333, 0.0, 0.482], ["C", 0.1667, 0.1667, 0.482], ["C", 0.3333, 0.5, 0.482], ["C", 0.5, 0.8333, 0.482], ["C", 0.5, 0.3333, 0.482], ["C", 0.6667, 0.6667, 0.482], ["C", 0.8333, 0.0, 0.482], ["C", 0.6667, 0.1667, 0.482], ["C", 0.8333, 0.5, 0.482], ["C", 0.0, 0.8333, 0.482], ["C", 0.0, 0.3333, 0.482], ["Si", 0.1667, 0.6667, 0.4401], ["Si", 0.3333, 0.0, 0.4401], ["Si", 0.1667, 0.1667, 0.4401], ["Si", 0.3333, 0.5, 0.4401], ["Si", 0.5, 0.8333, 0.4401], ["Si", 0.5, 0.3333, 0.4401], ["Si", 0.6667, 0.6667, 0.4401], ["Si", 0.8333, 0.0, 0.4401], ["Si", 0.6667, 0.1667, 0.4401], ["Si", 0.8333, 0.5, 0.4401], ["Si", 0.0, 0.8333, 0.4401], ["Si", 0.0, 0.3333, 0.4401], ["C", 1.0, 0.5, 0.4263], ["C", 0.1667, 0.8333, 0.4263], ["C", 0.0, 0.0, 0.4263], ["C", 0.1667, 0.3333, 0.4263], ["C", 0.3333, 0.6667, 0.4263], ["C", 0.3333, 0.1667, 0.4263], ["C", 0.5, 0.5, 0.4263], ["C", 0.6667, 0.8333, 0.4263], ["C", 0.5, 1.0, 0.4263], ["C", 0.6667, 0.3333, 0.4263], ["C", 0.8333, 0.6667, 0.4263], ["C", 0.8333, 0.1667, 0.4263], ["Si", 1.0, 0.5, 0.3843], ["Si", 0.1667, 0.8333, 0.3843], ["Si", 0.0, 0.0, 0.3843], ["Si", 0.1667, 0.3333, 0.3843], ["Si", 0.3333, 0.6667, 0.3843], ["Si", 0.3333, 0.1667, 0.3843], ["Si", 0.5, 0.5, 0.3843], ["Si", 0.6667, 0.8333, 0.3843], ["Si", 0.5, 1.0, 0.3843], ["Si", 0.6667, 0.3333, 0.3843], ["Si", 0.8333, 0.6667, 0.3843], ["Si", 0.8333, 0.1667, 0.3843], ["C", 0.1667, 0.6667, 0.3703], ["C", 0.3333, 0.0, 0.3703], ["C", 0.1667, 0.1667, 0.3703], ["C", 0.3333, 0.5, 0.3703], ["C", 0.5, 0.8333, 0.3703], ["C", 0.5, 0.3333, 0.3703], ["C", 0.6667, 0.6667, 0.3703], ["C", 0.8333, 0.0, 0.3703], ["C", 0.6667, 0.1667, 0.3703], ["C", 0.8333, 0.5, 0.3703], ["C", 0.0, 0.8333, 0.3703], ["C", 0.0, 0.3333, 0.3703], ["H", 0.1667, 0.6667, 0.3466], ["H", 0.3333, 0.0, 0.3466], ["H", 0.1667, 0.1667, 0.3466], ["H", 0.3333, 0.5, 0.3466], ["H", 0.5, 0.8333, 0.3466], ["H", 0.5, 0.3333, 0.3466], ["H", 0.6667, 0.6667, 0.3466], ["H", 0.8333, 0.0, 0.3466], ["H", 0.6667, 0.1667, 0.3466], ["H", 0.8333, 0.5, 0.3466], ["H", 0.0, 0.8333, 0.3466], ["H", 0.0, 0.3333, 0.3466], ["Si", 0.0012, 0.5011, 0.9979], ["Si", 0.1678, 0.8348, 0.9996], ["Si", 0.0075, 0.0074, 0.9988], ["Si", 0.1769, 0.3386, 0.999], ["Si", 0.3333, 0.6708, 0.9988], ["Si", 0.3401, 0.1671, 0.0003], ["Si", 0.5039, 0.5101, 0.001], ["Si", 0.6729, 0.8384, 0.0001], ["Si", 0.5026, 0.0036, 0.999], ["Si", 0.6699, 0.3364, 0.9987], ["Si", 0.8348, 0.6662, 0.0006], ["Si", 0.8364, 0.1698, 0.9986], ["C", 0.1665, 0.6675, 0.0131], ["C", 0.3351, 0.0, 0.0141], ["C", 0.1733, 0.1704, 0.0134], ["C", 0.3357, 0.5059, 0.014], ["C", 0.5031, 0.8359, 0.0125], ["C", 0.5038, 0.3386, 0.0128], ["C", 0.6712, 0.6721, 0.0149], ["C", 0.8389, 0.005, 0.0131], ["C", 0.6703, 0.1701, 0.0132], ["C", 0.8363, 0.5002, 0.0136], ["C", 0.0021, 0.8374, 0.0129], ["C", 0.0054, 0.3358, 0.0119], ["Si", 0.1663, 0.6665, 0.0553], ["Si", 0.3335, 0.9998, 0.0558], ["Si", 0.1676, 0.1672, 0.0556], ["Si", 0.3333, 0.5011, 0.0558], ["Si", 0.5003, 0.8336, 0.0552], ["Si", 0.5009, 0.3342, 0.0554], ["Si", 0.6674, 0.6678, 0.0562], ["Si", 0.8344, 0.001, 0.0555], ["Si", 0.6675, 0.1674, 0.0553], ["Si", 0.8339, 0.4996, 0.0555], ["Si", 0.0004, 0.8344, 0.0554], ["Si", 0.0009, 0.3339, 0.0549], ["C", 0.1667, 0.5, 0.0697], ["C", 0.3333, 0.8333, 0.0697], ["C", 0.1667, 1.0, 0.0697], ["C", 0.3333, 0.3333, 0.0697], ["C", 0.5, 0.6667, 0.0697], ["C", 0.5, 0.1667, 0.0697], ["C", 0.6667, 0.5, 0.0697], ["C", 0.8333, 0.8333, 0.0697], ["C", 0.6667, 1.0, 0.0697], ["C", 0.8333, 0.3333, 0.0697], ["C", 0.0, 0.6667, 0.0697], ["C", 0.0, 0.1667, 0.0697], ["Si", 0.1667, 0.5, 0.1117], ["Si", 0.3333, 0.8333, 0.1117], ["Si", 0.1667, 1.0, 0.1117], ["Si", 0.3333, 0.3333, 0.1117], ["Si", 0.5, 0.6667, 0.1117], ["Si", 0.5, 0.1667, 0.1117], ["Si", 0.6667, 0.5, 0.1117], ["Si", 0.8333, 0.8333, 0.1117], ["Si", 0.6667, 1.0, 0.1117], ["Si", 0.8333, 0.3333, 0.1117], ["Si", 0.0, 0.6667, 0.1117], ["Si", 0.0, 0.1667, 0.1117], ["C", 0.1667, 0.6667, 0.1256], ["C", 0.3333, 0.0, 0.1256], ["C", 0.1667, 0.1667, 0.1256], ["C", 0.3333, 0.5, 0.1256], ["C", 0.5, 0.8333, 0.1256], ["C", 0.5, 0.3333, 0.1256], ["C", 0.6667, 0.6667, 0.1256], ["C", 0.8333, 0.0, 0.1256], ["C", 0.6667, 0.1667, 0.1256], ["C", 0.8333, 0.5, 0.1256], ["C", 0.0, 0.8333, 0.1256], ["C", 0.0, 0.3333, 0.1256], ["Si", 0.1667, 0.6667, 0.1675], ["Si", 0.3333, 0.0, 0.1675], ["Si", 0.1667, 0.1667, 0.1675], ["Si", 0.3333, 0.5, 0.1675], ["Si", 0.5, 0.8333, 0.1675], ["Si", 0.5, 0.3333, 0.1675], ["Si", 0.6667, 0.6667, 0.1675], ["Si", 0.8333, 0.0, 0.1675], ["Si", 0.6667, 0.1667, 0.1675], ["Si", 0.8333, 0.5, 0.1675], ["Si", 0.0, 0.8333, 0.1675], ["Si", 0.0, 0.3333, 0.1675], ["C", 1.0, 0.5, 0.1813], ["C", 0.1667, 0.8333, 0.1813], ["C", 0.0, 0.0, 0.1813], ["C", 0.1667, 0.3333, 0.1813], ["C", 0.3333, 0.6667, 0.1813], ["C", 0.3333, 0.1667, 0.1813], ["C", 0.5, 0.5, 0.1813], ["C", 0.6667, 0.8333, 0.1813], ["C", 0.5, 1.0, 0.1813], ["C", 0.6667, 0.3333, 0.1813], ["C", 0.8333, 0.6667, 0.1813], ["C", 0.8333, 0.1667, 0.1813], ["Si", 1.0, 0.5, 0.2233], ["Si", 0.1667, 0.8333, 0.2233], ["Si", 0.0, 0.0, 0.2233], ["Si", 0.1667, 0.3333, 0.2233], ["Si", 0.3333, 0.6667, 0.2233], ["Si", 0.3333, 0.1667, 0.2233], ["Si", 0.5, 0.5, 0.2233], ["Si", 0.6667, 0.8333, 0.2233], ["Si", 0.5, 1.0, 0.2233], ["Si", 0.6667, 0.3333, 0.2233], ["Si", 0.8333, 0.6667, 0.2233], ["Si", 0.8333, 0.1667, 0.2233], ["C", 0.1667, 0.6667, 0.2373], ["C", 0.3333, 0.0, 0.2373], ["C", 0.1667, 0.1667, 0.2373], ["C", 0.3333, 0.5, 0.2373], ["C", 0.5, 0.8333, 0.2373], ["C", 0.5, 0.3333, 0.2373], ["C", 0.6667, 0.6667, 0.2373], ["C", 0.8333, 0.0, 0.2373], ["C", 0.6667, 0.1667, 0.2373], ["C", 0.8333, 0.5, 0.2373], ["C", 0.0, 0.8333, 0.2373], ["C", 0.0, 0.3333, 0.2373], ["H", 0.1667, 0.6667, 0.261], ["H", 0.3333, 0.0, 0.261], ["H", 0.1667, 0.1667, 0.261], ["H", 0.3333, 0.5, 0.261], ["H", 0.5, 0.8333, 0.261], ["H", 0.5, 0.3333, 0.261], ["H", 0.6667, 0.6667, 0.261], ["H", 0.8333, 0.0, 0.261], ["H", 0.6667, 0.1667, 0.261], ["H", 0.8333, 0.5, 0.261], ["H", 0.0, 0.8333, 0.261], ["H", 0.0, 0.3333, 0.261], ["O", 0.6537, 0.8362, 0.6429], ["O", 0.9077, 0.4066, 0.7752], ["O", 0.334, 0.7495, 0.716], ["O", 0.1736, 0.3342, 0.6452], ["O", 0.8976, 0.3036, 0.9003], ["O", 0.82, 0.7136, 0.8678], ["Zr", 0.3538, 0.3695, 0.6765], ["Zr", 0.8509, 0.0258, 0.9328], ["O", 0.2275, 0.7423, 0.7689], ["Zr", 0.4651, 0.8219, 0.6788], ["O", 0.1691, 0.1741, 0.6908], ["O", 0.8177, 0.6517, 0.9649], ["Zr", 0.7228, 0.5067, 0.8512], ["O", 0.8338, 0.8244, 0.9189], ["O", 0.3216, 0.6691, 0.9619], ["O", 0.3148, 0.2986, 0.8116], ["O", 0.5763, 0.0185, 0.7054], ["Zr", 0.8216, 0.3982, 0.93], ["O", 0.2653, 0.8498, 0.8351], ["Zr", 0.119, 0.1895, 0.8306], ["O", 0.6627, 0.3362, 0.645], ["O", 0.6648, 0.0445, 0.8089], ["O", 0.9363, 0.607, 0.9145], ["Al", 0.4475, 0.0936, 0.9356], ["O", 0.2877, 0.3755, 0.908], ["Zr", 0.3321, 0.9211, 0.74], ["O", 0.1615, 0.8275, 0.9633], ["O", 0.742, 0.3109, 0.6971], ["O", 0.3452, 0.6862, 0.6455], ["O", 0.6088, 0.1382, 0.9121], ["Zr", 0.1094, 0.7841, 0.8028], ["O", 0.5453, 0.5361, 0.859], ["O", 0.9788, 0.8469, 0.6914], ["O", 0.1533, 0.0689, 0.8581], ["O", 0.218, 0.4043, 0.8484], ["O", 0.3165, 0.2185, 0.7567], ["O", 0.0169, 0.1729, 0.7897], ["O", 0.8447, 0.0113, 0.6939], ["O", 0.991, 0.0013, 0.6445], ["O", 0.606, 0.4616, 0.8116], ["Zr", 0.3037, 0.0175, 0.8707], ["Zr", 0.4972, 0.4183, 0.7402], ["O", 0.7049, 0.5829, 0.7518], ["O", 0.6708, 0.3346, 0.962], ["O", 0.4351, 0.5192, 0.7726], ["Zr", 0.3828, 0.5671, 0.9307], ["O", 0.5856, 0.5994, 0.915], ["Al", 0.9328, 0.7592, 0.899], ["O", 0.3409, 0.0115, 0.6964], ["O", 0.1184, 0.8496, 0.8957], ["O", 0.5147, 0.546, 0.9652], ["O", 0.34, 0.1708, 0.6457], ["O", 0.3536, 0.6577, 0.8046], ["Zr", 0.8474, 0.2166, 0.8006], ["Zr", 0.1069, 0.361, 0.8877], ["O", 0.4982, 0.011, 0.9636], ["O", 0.0342, 0.1529, 0.9088], ["Zr", 0.9009, 0.7315, 0.7307], ["Zr", 0.4234, 0.521, 0.8221], ["O", 0.3482, 0.1582, 0.9635], ["Zr", 0.7153, 0.9595, 0.7322], ["O", 0.4045, 0.0174, 0.7801], ["O", 0.976, 0.5112, 0.6451], ["O", 0.8229, 0.6692, 0.6425], ["O", 0.7154, 0.382, 0.885], ["O", 0.5377, 0.8405, 0.7595], ["O", 0.7579, 0.3229, 0.8295], ["Al", 0.5317, 0.9403, 0.9014], ["O", 0.5047, 0.004, 0.6461], ["Zr", 0.8883, 0.3565, 0.7299], ["O", 0.0272, 0.3301, 0.7076], ["Zr", 0.7826, 0.503, 0.785], ["O", 0.3479, 0.1465, 0.909], ["O", 0.991, 0.4966, 0.961], ["O", 0.6038, 0.3164, 0.765], ["O", 0.5588, 0.7654, 0.8409], ["O", 0.4897, 0.4962, 0.6444], ["O", 0.1845, 0.5523, 0.9085], ["Zr", 0.1677, 0.9914, 0.6739], ["O", 0.4867, 0.3122, 0.6984], ["O", 0.6058, 0.7809, 0.6999], ["O", 0.6916, 0.8408, 0.9629], ["O", 0.3816, 0.4838, 0.7135], ["O", 0.5242, 0.992, 0.8632], ["Zr", 0.1651, 0.7257, 0.9272], ["O", 0.3587, 0.913, 0.9132], ["Zr", 0.2129, 0.1925, 0.9339], ["Zr", 0.9934, 0.1929, 0.6742], ["O", 0.1399, 0.919, 0.7393], ["O", 0.7392, 0.6224, 0.6955], ["O", 0.4423, 0.1603, 0.8396], ["O", 0.9321, 0.2131, 0.8453], ["O", 0.1669, 0.8543, 0.6434], ["Zr", 0.5434, 0.1667, 0.6791], ["O", 0.7194, 0.976, 0.8961], ["O", 0.8361, 0.1636, 0.9618], ["O", 0.9593, 0.6885, 0.7697], ["O", 0.1154, 0.9809, 0.7991], ["O", 0.884, 0.9189, 0.7462], ["Zr", 0.1002, 0.0664, 0.7613], ["O", 0.8487, 0.1805, 0.6438], ["O", 0.0226, 0.0329, 0.9617], ["O", 0.799, 0.1543, 0.7516], ["O", 0.9417, 0.5643, 0.7137], ["Al", 0.6956, 0.6848, 0.9464], ["Zr", 0.4437, 0.2119, 0.7972], ["Zr", 0.3638, 0.6532, 0.7574], ["O", 0.9156, 0.6208, 0.8228], ["Zr", 0.7264, 0.2037, 0.8687], ["O", 0.4731, 0.7492, 0.9038], ["Zr", 0.7817, 0.8079, 0.6728], ["Zr", 0.4727, 0.8775, 0.822], ["O", 0.21, 0.3463, 0.9628], ["Zr", 0.8275, 0.5117, 0.6733], ["Zr", 0.6442, 0.7432, 0.8805]]}, "structure_after_r2scan": {"lattice_angstrom": [[9.228, 5.328, 0.0], [-9.228, 5.328, 0.0], [0.0, 0.0, 45.102]], "sites_fractional": [["Si", 0.9956, 0.5, 0.6088], ["Si", 0.1644, 0.8327, 0.6074], ["Si", 0.9955, 0.9969, 0.6075], ["Si", 0.1665, 0.3334, 0.6085], ["Si", 0.3307, 0.6658, 0.6084], ["Si", 0.3332, 0.1648, 0.6088], ["Si", 0.4964, 0.4981, 0.6086], ["Si", 0.6615, 0.8321, 0.6066], ["Si", 0.4981, 0.9973, 0.6083], ["Si", 0.6628, 0.3305, 0.6079], ["Si", 0.8302, 0.6646, 0.606], ["Si", 0.8333, 0.1671, 0.6079], ["C", 0.1638, 0.6652, 0.5946], ["C", 0.3332, 0.9997, 0.5942], ["C", 0.1653, 0.1649, 0.5949], ["C", 0.3313, 0.4994, 0.5944], ["C", 0.4963, 0.8323, 0.5935], ["C", 0.4975, 0.3319, 0.5944], ["C", 0.6628, 0.6651, 0.5938], ["C", 0.8307, 0.999, 0.5937], ["C", 0.6648, 0.165, 0.5946], ["C", 0.8291, 0.497, 0.5936], ["C", 0.9976, 0.8322, 0.5934], ["C", 0.0003, 0.3347, 0.5946], ["Si", 0.166, 0.666, 0.5523], ["Si", 0.3336, 0.0002, 0.5521], ["Si", 0.1666, 0.1663, 0.5523], ["Si", 0.3328, 0.4998, 0.5522], ["Si", 0.4991, 0.8332, 0.5518], ["Si", 0.4994, 0.333, 0.5522], ["Si", 0.6655, 0.666, 0.5518], ["Si", 0.833, 0.9998, 0.5518], ["Si", 0.6662, 0.1662, 0.5522], ["Si", 0.8324, 0.499, 0.5518], ["Si", 0.9996, 0.8333, 0.5517], ["Si", 0.0005, 0.334, 0.5523], ["C", 0.1667, 0.5, 0.5379], ["C", 0.3333, 0.8333, 0.5379], ["C", 0.1667, 1.0, 0.5379], ["C", 0.3333, 0.3333, 0.5379], ["C", 0.5, 0.6667, 0.5379], ["C", 0.5, 0.1667, 0.5379], ["C", 0.6667, 0.5, 0.5379], ["C", 0.8333, 0.8333, 0.5379], ["C", 0.6667, 1.0, 0.5379], ["C", 0.8333, 0.3333, 0.5379], ["C", 0.0, 0.6667, 0.5379], ["C", 0.0, 0.1667, 0.5379], ["Si", 0.1667, 0.5, 0.496], ["Si", 0.3333, 0.8333, 0.496], ["Si", 0.1667, 1.0, 0.496], ["Si", 0.3333, 0.3333, 0.496], ["Si", 0.5, 0.6667, 0.496], ["Si", 0.5, 0.1667, 0.496], ["Si", 0.6667, 0.5, 0.496], ["Si", 0.8333, 0.8333, 0.496], ["Si", 0.6667, 1.0, 0.496], ["Si", 0.8333, 0.3333, 0.496], ["Si", 0.0, 0.6667, 0.496], ["Si", 0.0, 0.1667, 0.496], ["C", 0.1667, 0.6667, 0.482], ["C", 0.3333, 0.0, 0.482], ["C", 0.1667, 0.1667, 0.482], ["C", 0.3333, 0.5, 0.482], ["C", 0.5, 0.8333, 0.482], ["C", 0.5, 0.3333, 0.482], ["C", 0.6667, 0.6667, 0.482], ["C", 0.8333, 0.0, 0.482], ["C", 0.6667, 0.1667, 0.482], ["C", 0.8333, 0.5, 0.482], ["C", 0.0, 0.8333, 0.482], ["C", 0.0, 0.3333, 0.482], ["Si", 0.1667, 0.6667, 0.4401], ["Si", 0.3333, 0.0, 0.4401], ["Si", 0.1667, 0.1667, 0.4401], ["Si", 0.3333, 0.5, 0.4401], ["Si", 0.5, 0.8333, 0.4401], ["Si", 0.5, 0.3333, 0.4401], ["Si", 0.6667, 0.6667, 0.4401], ["Si", 0.8333, 0.0, 0.4401], ["Si", 0.6667, 0.1667, 0.4401], ["Si", 0.8333, 0.5, 0.4401], ["Si", 0.0, 0.8333, 0.4401], ["Si", 0.0, 0.3333, 0.4401], ["C", 1.0, 0.5, 0.4263], ["C", 0.1667, 0.8333, 0.4263], ["C", 0.0, 0.0, 0.4263], ["C", 0.1667, 0.3333, 0.4263], ["C", 0.3333, 0.6667, 0.4263], ["C", 0.3333, 0.1667, 0.4263], ["C", 0.5, 0.5, 0.4263], ["C", 0.6667, 0.8333, 0.4263], ["C", 0.5, 1.0, 0.4263], ["C", 0.6667, 0.3333, 0.4263], ["C", 0.8333, 0.6667, 0.4263], ["C", 0.8333, 0.1667, 0.4263], ["Si", 1.0, 0.5, 0.3843], ["Si", 0.1667, 0.8333, 0.3843], ["Si", 0.0, 0.0, 0.3843], ["Si", 0.1667, 0.3333, 0.3843], ["Si", 0.3333, 0.6667, 0.3843], ["Si", 0.3333, 0.1667, 0.3843], ["Si", 0.5, 0.5, 0.3843], ["Si", 0.6667, 0.8333, 0.3843], ["Si", 0.5, 1.0, 0.3843], ["Si", 0.6667, 0.3333, 0.3843], ["Si", 0.8333, 0.6667, 0.3843], ["Si", 0.8333, 0.1667, 0.3843], ["C", 0.1667, 0.6667, 0.3703], ["C", 0.3333, 0.0, 0.3703], ["C", 0.1667, 0.1667, 0.3703], ["C", 0.3333, 0.5, 0.3703], ["C", 0.5, 0.8333, 0.3703], ["C", 0.5, 0.3333, 0.3703], ["C", 0.6667, 0.6667, 0.3703], ["C", 0.8333, 0.0, 0.3703], ["C", 0.6667, 0.1667, 0.3703], ["C", 0.8333, 0.5, 0.3703], ["C", 0.0, 0.8333, 0.3703], ["C", 0.0, 0.3333, 0.3703], ["H", 0.1667, 0.6667, 0.3466], ["H", 0.3333, 0.0, 0.3466], ["H", 0.1667, 0.1667, 0.3466], ["H", 0.3333, 0.5, 0.3466], ["H", 0.5, 0.8333, 0.3466], ["H", 0.5, 0.3333, 0.3466], ["H", 0.6667, 0.6667, 0.3466], ["H", 0.8333, 0.0, 0.3466], ["H", 0.6667, 0.1667, 0.3466], ["H", 0.8333, 0.5, 0.3466], ["H", 0.0, 0.8333, 0.3466], ["H", 0.0, 0.3333, 0.3466], ["Si", 0.0003, 0.4987, 0.9983], ["Si", 0.1662, 0.8318, 0.9999], ["Si", 0.0044, 0.0036, 0.999], ["Si", 0.1759, 0.3348, 0.999], ["Si", 0.331, 0.6665, 0.999], ["Si", 0.3384, 0.1638, 0.0005], ["Si", 0.5025, 0.507, 0.0019], ["Si", 0.6709, 0.8355, 0.0002], ["Si", 0.5, 0.9997, 0.9997], ["Si", 0.6688, 0.3338, 0.9992], ["Si", 0.8337, 0.6645, 0.001], ["Si", 0.8342, 0.1668, 0.9985], ["C", 0.1656, 0.6652, 0.0134], ["C", 0.3336, 0.9974, 0.0145], ["C", 0.1714, 0.167, 0.0134], ["C", 0.3337, 0.5024, 0.0143], ["C", 0.5013, 0.8324, 0.0126], ["C", 0.5024, 0.3359, 0.0129], ["C", 0.6702, 0.6701, 0.0153], ["C", 0.8367, 0.0025, 0.0131], ["C", 0.6685, 0.1671, 0.0133], ["C", 0.8354, 0.4983, 0.0138], ["C", 0.001, 0.8351, 0.0131], ["C", 0.0041, 0.3329, 0.0117], ["Si", 0.1662, 0.666, 0.0554], ["Si", 0.333, 0.9992, 0.0559], ["Si", 0.1673, 0.1665, 0.0555], ["Si", 0.3328, 0.5005, 0.0559], ["Si", 0.5, 0.8327, 0.0552], ["Si", 0.5006, 0.3337, 0.0555], ["Si", 0.6673, 0.6676, 0.0564], ["Si", 0.8339, 0.0005, 0.0554], ["Si", 0.6673, 0.1668, 0.0553], ["Si", 0.8338, 0.4993, 0.0556], ["Si", 0.0002, 0.834, 0.0554], ["Si", 0.0007, 0.3333, 0.0548], ["C", 0.1667, 0.5, 0.0697], ["C", 0.3333, 0.8333, 0.0697], ["C", 0.1667, 1.0, 0.0697], ["C", 0.3333, 0.3333, 0.0697], ["C", 0.5, 0.6667, 0.0697], ["C", 0.5, 0.1667, 0.0697], ["C", 0.6667, 0.5, 0.0697], ["C", 0.8333, 0.8333, 0.0697], ["C", 0.6667, 1.0, 0.0697], ["C", 0.8333, 0.3333, 0.0697], ["C", 0.0, 0.6667, 0.0697], ["C", 0.0, 0.1667, 0.0697], ["Si", 0.1667, 0.5, 0.1117], ["Si", 0.3333, 0.8333, 0.1117], ["Si", 0.1667, 1.0, 0.1117], ["Si", 0.3333, 0.3333, 0.1117], ["Si", 0.5, 0.6667, 0.1117], ["Si", 0.5, 0.1667, 0.1117], ["Si", 0.6667, 0.5, 0.1117], ["Si", 0.8333, 0.8333, 0.1117], ["Si", 0.6667, 1.0, 0.1117], ["Si", 0.8333, 0.3333, 0.1117], ["Si", 0.0, 0.6667, 0.1117], ["Si", 0.0, 0.1667, 0.1117], ["C", 0.1667, 0.6667, 0.1256], ["C", 0.3333, 0.0, 0.1256], ["C", 0.1667, 0.1667, 0.1256], ["C", 0.3333, 0.5, 0.1256], ["C", 0.5, 0.8333, 0.1256], ["C", 0.5, 0.3333, 0.1256], ["C", 0.6667, 0.6667, 0.1256], ["C", 0.8333, 0.0, 0.1256], ["C", 0.6667, 0.1667, 0.1256], ["C", 0.8333, 0.5, 0.1256], ["C", 0.0, 0.8333, 0.1256], ["C", 0.0, 0.3333, 0.1256], ["Si", 0.1667, 0.6667, 0.1675], ["Si", 0.3333, 0.0, 0.1675], ["Si", 0.1667, 0.1667, 0.1675], ["Si", 0.3333, 0.5, 0.1675], ["Si", 0.5, 0.8333, 0.1675], ["Si", 0.5, 0.3333, 0.1675], ["Si", 0.6667, 0.6667, 0.1675], ["Si", 0.8333, 0.0, 0.1675], ["Si", 0.6667, 0.1667, 0.1675], ["Si", 0.8333, 0.5, 0.1675], ["Si", 0.0, 0.8333, 0.1675], ["Si", 0.0, 0.3333, 0.1675], ["C", 1.0, 0.5, 0.1813], ["C", 0.1667, 0.8333, 0.1813], ["C", 0.0, 0.0, 0.1813], ["C", 0.1667, 0.3333, 0.1813], ["C", 0.3333, 0.6667, 0.1813], ["C", 0.3333, 0.1667, 0.1813], ["C", 0.5, 0.5, 0.1813], ["C", 0.6667, 0.8333, 0.1813], ["C", 0.5, 1.0, 0.1813], ["C", 0.6667, 0.3333, 0.1813], ["C", 0.8333, 0.6667, 0.1813], ["C", 0.8333, 0.1667, 0.1813], ["Si", 1.0, 0.5, 0.2233], ["Si", 0.1667, 0.8333, 0.2233], ["Si", 0.0, 0.0, 0.2233], ["Si", 0.1667, 0.3333, 0.2233], ["Si", 0.3333, 0.6667, 0.2233], ["Si", 0.3333, 0.1667, 0.2233], ["Si", 0.5, 0.5, 0.2233], ["Si", 0.6667, 0.8333, 0.2233], ["Si", 0.5, 1.0, 0.2233], ["Si", 0.6667, 0.3333, 0.2233], ["Si", 0.8333, 0.6667, 0.2233], ["Si", 0.8333, 0.1667, 0.2233], ["C", 0.1667, 0.6667, 0.2373], ["C", 0.3333, 0.0, 0.2373], ["C", 0.1667, 0.1667, 0.2373], ["C", 0.3333, 0.5, 0.2373], ["C", 0.5, 0.8333, 0.2373], ["C", 0.5, 0.3333, 0.2373], ["C", 0.6667, 0.6667, 0.2373], ["C", 0.8333, 0.0, 0.2373], ["C", 0.6667, 0.1667, 0.2373], ["C", 0.8333, 0.5, 0.2373], ["C", 0.0, 0.8333, 0.2373], ["C", 0.0, 0.3333, 0.2373], ["H", 0.1667, 0.6667, 0.261], ["H", 0.3333, 0.0, 0.261], ["H", 0.1667, 0.1667, 0.261], ["H", 0.3333, 0.5, 0.261], ["H", 0.5, 0.8333, 0.261], ["H", 0.5, 0.3333, 0.261], ["H", 0.6667, 0.6667, 0.261], ["H", 0.8333, 0.0, 0.261], ["H", 0.6667, 0.1667, 0.261], ["H", 0.8333, 0.5, 0.261], ["H", 0.0, 0.8333, 0.261], ["H", 0.0, 0.3333, 0.261], ["O", 0.6519, 0.8285, 0.6431], ["O", 0.888, 0.3745, 0.7753], ["O", 0.3275, 0.7214, 0.7122], ["O", 0.1711, 0.327, 0.6455], ["O", 0.887, 0.2672, 0.902], ["O", 0.8141, 0.689, 0.8686], ["Zr", 0.3496, 0.3587, 0.6769], ["Zr", 0.843, 0.0186, 0.9319], ["O", 0.1961, 0.6758, 0.7643], ["Zr", 0.4691, 0.8074, 0.6761], ["O", 0.166, 0.1639, 0.69], ["O", 0.8174, 0.653, 0.9655], ["Zr", 0.722, 0.4851, 0.8524], ["O", 0.8246, 0.8103, 0.9185], ["O", 0.3133, 0.6558, 0.9622], ["O", 0.3067, 0.2715, 0.8126], ["O", 0.5666, 0.996, 0.7043], ["Zr", 0.8147, 0.372, 0.9305], ["O", 0.2463, 0.8098, 0.8354], ["Zr", 0.1089, 0.1659, 0.8312], ["O", 0.658, 0.3249, 0.6451], ["O", 0.6494, 0.0064, 0.8082], ["O", 0.9209, 0.5822, 0.9159], ["Al", 0.4313, 0.0631, 0.935], ["O", 0.2822, 0.3558, 0.9084], ["Zr", 0.3109, 0.871, 0.7376], ["O", 0.1591, 0.821, 0.9636], ["O", 0.7313, 0.2909, 0.6974], ["O", 0.3401, 0.6742, 0.6445], ["O", 0.5946, 0.1097, 0.9121], ["Zr", 0.1032, 0.7373, 0.8004], ["O", 0.537, 0.5041, 0.8615], ["O", 0.9777, 0.836, 0.6928], ["O", 0.1393, 0.0402, 0.8582], ["O", 0.2074, 0.3783, 0.849], ["O", 0.2823, 0.1719, 0.7556], ["O", 0.9969, 0.1284, 0.7911], ["O", 0.8419, 0.9976, 0.694], ["O", 0.9876, 0.9912, 0.6446], ["O", 0.6214, 0.4835, 0.8131], ["Zr", 0.2816, 0.9782, 0.871], ["Zr", 0.4728, 0.3698, 0.7427], ["O", 0.6937, 0.5128, 0.7474], ["O", 0.6726, 0.3308, 0.9626], ["O", 0.4325, 0.4884, 0.7733], ["Zr", 0.3734, 0.544, 0.9321], ["O", 0.5795, 0.5784, 0.9166], ["Al", 0.9214, 0.7363, 0.9005], ["O", 0.3297, 0.9943, 0.6978], ["O", 0.1059, 0.8193, 0.8969], ["O", 0.5125, 0.5441, 0.9664], ["O", 0.338, 0.1625, 0.6461], ["O", 0.3493, 0.6304, 0.8029], ["Zr", 0.8289, 0.1826, 0.8008], ["Zr", 0.1, 0.3401, 0.8881], ["O", 0.4915, 0.9996, 0.9643], ["O", 0.0297, 0.1322, 0.9085], ["Zr", 0.8895, 0.696, 0.7302], ["Zr", 0.4244, 0.4975, 0.8224], ["O", 0.3452, 0.1506, 0.9638], ["Zr", 0.7048, 0.9337, 0.7315], ["O", 0.3716, 0.9444, 0.7806], ["O", 0.9751, 0.501, 0.6449], ["O", 0.8239, 0.66, 0.6424], ["O", 0.7143, 0.3554, 0.8859], ["O", 0.5223, 0.8042, 0.7559], ["O", 0.7386, 0.2884, 0.83], ["Al", 0.5172, 0.9104, 0.9011], ["O", 0.5003, 0.9942, 0.6456], ["Zr", 0.8784, 0.3341, 0.7297], ["O", 0.0194, 0.3124, 0.7076], ["Zr", 0.7636, 0.4677, 0.7867], ["O", 0.3285, 0.1122, 0.9093], ["O", 0.993, 0.4946, 0.9614], ["O", 0.5579, 0.271, 0.7732], ["O", 0.5419, 0.729, 0.8417], ["O", 0.486, 0.4884, 0.645], ["O", 0.1724, 0.5276, 0.9099], ["Zr", 0.162, 0.9791, 0.6735], ["O", 0.4765, 0.2936, 0.6989], ["O", 0.6041, 0.7613, 0.6986], ["O", 0.69, 0.8376, 0.9629], ["O", 0.3686, 0.4607, 0.7166], ["O", 0.5094, 0.9611, 0.8632], ["Zr", 0.1492, 0.6964, 0.93], ["O", 0.3466, 0.8824, 0.9143], ["Zr", 0.2064, 0.1739, 0.9343], ["Zr", 0.9884, 0.1788, 0.6735], ["O", 0.1198, 0.8695, 0.7411], ["O", 0.7394, 0.6077, 0.6944], ["O", 0.4175, 0.1165, 0.8389], ["O", 0.9181, 0.1864, 0.8451], ["O", 0.1642, 0.8454, 0.6432], ["Zr", 0.5339, 0.1484, 0.6793], ["O", 0.7082, 0.955, 0.8955], ["O", 0.8323, 0.1615, 0.9614], ["O", 0.9241, 0.6718, 0.7736], ["O", 0.1299, 0.9576, 0.799], ["O", 0.8607, 0.8786, 0.7458], ["Zr", 0.0729, 0.0184, 0.7622], ["O", 0.8453, 0.1716, 0.6438], ["O", 0.0151, 0.0261, 0.9619], ["O", 0.7882, 0.1288, 0.7511], ["O", 0.9393, 0.5441, 0.7125], ["Al", 0.6914, 0.6786, 0.947], ["Zr", 0.3836, 0.1319, 0.7972], ["Zr", 0.3542, 0.6114, 0.7543], ["O", 0.9194, 0.5821, 0.8238], ["Zr", 0.7158, 0.1725, 0.8696], ["O", 0.4639, 0.722, 0.9039], ["Zr", 0.7827, 0.7948, 0.6726], ["Zr", 0.457, 0.8425, 0.8222], ["O", 0.2106, 0.3393, 0.9627], ["Zr", 0.8229, 0.494, 0.6719], ["Zr", 0.6323, 0.7123, 0.8811]]}, "definitions": "The barrier for holes is the channel's valence edge less the insulator's, and that for electrons is the insulator's conduction edge less the channel's. By our own rule, the glass's valence edge passes over one filled level for every 20 anions, which in oxides usually puts it 0.2 to 0.7 eV under the highest, and with nitrogen can put it further. Its conduction edge passes over up to as many empty levels that are spread over fewer than ten atoms.", "run_times": ["r²SCAN and HSE06 on the channel's crystal (8 atoms): 8 s on 16 vCPUs (Intel Xeon).", "melt, quench and vibrations of the glass with PET-MAD, 6 runs (103 atoms): 2,084 to 2,220 s each on 4 vCPUs (AMD EPYC).", "r²SCAN relaxation of the glass in the DFT code, 6 runs (103 atoms): 127 to 911 s each on 16 vCPUs (AMD EPYC, Intel Xeon).", "levels of the glass in the DFT code, once with HSE06 and twice with dielectric-dependent PBE0, 6 runs (103 atoms): 203 to 425 s each on 16 vCPUs (AMD EPYC, Intel Xeon).", "melt and quench of the insulator on the channel with PET-MAD, 10 runs (283 atoms): 1,356 to 1,946 s each on 16 vCPUs (AMD EPYC).", "r²SCAN relaxation of the stack in the DFT code, 10 runs (379 atoms): 182 to 670 s each on 16 vCPUs (AMD EPYC, Intel Xeon)."]}